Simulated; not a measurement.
{"formula": "TlGeVI6", "space_group": "P312", "property": "magnetic ordering temperature, exchange couplings and magnons", "method": {"name": "r²SCAN+U+rVV10 (U = 1 eV on V) fit to collinear orders' energies, with a classical Monte Carlo", "program": "The DFT code and UppASD 6.0.2", "known_error": "On oxides and fluorides with a U it was mostly too low, and came within a quarter of the measured ordering temperature for 7 of 9 in our first test but only 1 of 11 in a second, where it gave 0.1 to 2 times the measured one, and it was far too high for a ferromagnetic iodide."}, "notes": ["The couplings are from the energies of collinear orders, with the relaxed crystal held. 10 runs were made, in cells of up to 36 atoms. The k-meshes have 16 to 36 points.", "The Curie–Weiss temperature is much rougher than an ordering temperature, and can have the wrong sign where couplings compete.", "A coupling's neighbours are the number of such pairs that an atom of its first site has, on average.", "With the same couplings, quantum spins S would have mean-field and Curie–Weiss temperatures (S + 1)/S times as large as these classical ones.", "With a U the couplings and magnons may still be too strong. Classical spins order too low, which can hide that in the temperature.", "The values leave out spin–orbit coupling.", "The remaining notes are on the crystal's structure and ground state.", "In our tests on five chlorides and bromides, the gap in r²SCAN with a U was up to 1.5 eV too narrow.", "r²SCAN+U+rVV10 can choose the wrong magnetic order, or give one to a crystal that really has none."], "caution": "Some of these results are doubtful; see the notes after them.", "values": {"neel_temperature_K": 181, "mean_field_temperature_K": 367, "curie_weiss_temperature_K": 367, "model_keeps_the_order": true, "magnon_bandwidth_meV": 142, "mean_spins_with_what_they_induce_μB": {"V": 2.0}, "chief_couplings": [{"pair": "V–V", "distance_Å": 7.36, "neighbours": 6, "J_meV": 15.8}]}, "structure": {"cell": {"a": 7.356, "c": 7.347}, "sites": [["Tl", "1a", 0, 0, 0], ["Ge", "1d", "1/3", "2/3", 0.5], ["V", "1f", "2/3", "1/3", 0.5], ["I", "6l", 0.3699, 0.0074, 0.278]], "relaxed_in": "r²SCAN+U+rVV10 (U = 1 eV on V)", "starting_structure": "a calculated one from the Alexandria database"}, "ground_state": {"method": "r²SCAN+U+rVV10", "program": "dft", "energy_above_hull_meV_per_atom": 74, "magnetic_order": "antiferromagnetic"}, "notes_on_the_results": {"notes": ["They are fitted to E = −Σ J e·e over pairs of unit vectors, so a positive J favours parallel spins. There are 2 couplings, out to 7.4 Å, which take in those of longer bonds. Of the couplings, 1 is too small to tell from none, and taken as none. The fit misses the energies by 1.2 meV per spin, where those energies span 65 meV per spin. So large a misfit could hide weak couplings that matter, so the results are rough.", "All of one atom's couplings add up to: V +94.9 meV.", "In the model this order is stable against every small turn, so no spiral, canting or other order lies lower.", "In one direction its order has next to no stiffness, since its layers or chains are hardly coupled or since couplings cancel, and a lone layer or chain of such spins never quite orders. So the Monte Carlo's figure is only an estimate: the temperature at which the order spreads across the finite sample that was simulated, or across one of its layers. Whether and where the real crystal orders would depend on its anisotropy and on quantum fluctuations, which are left out.", "The magnons are from linear spin-wave theory without anisotropy, and a softer mode lies below the long waves, so no speed is given for them.", "The remaining notes are on the crystal's structure and ground state.", "The ground state's band edges weren't searched for again with spin–orbit coupling, so its gap with that may be too wide."]}, "run_times": {"this_property": ["r²SCAN+U+rVV10 single point, 10 runs (spin-polarised): from 7 s (18 atoms, 32 k-points) to 1.8 min (18 atoms, 36 k-points) on 16 vCPUs, summing to 5.8 min.", "UppASD, classical Heisenberg Monte Carlo temperature scan with the model's ground state and spin waves (2 spins and 6 couplings per cell, supercells of some thousands of spins): 35 s on 16 vCPUs (AMD EPYC).", "Together these used 1.7 vCPU-hours."]}}